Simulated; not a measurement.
{"material": "Al(001) on Al₂O₃(11−20) (corundum structure)", "family": "metal films on oxides and halides", "design": {"metal": "Al(001)", "substrate": "Al2O3(11-20)"}, "interface": "Al(001) on Al₂O₃(11−20) (corundum structure)", "metal_structure": "fcc", "model": "A clean film on a clean face, at 0 K. It is strained to a common cell with at least six of its atoms to a layer, and never to a smaller one or a multiple of that, even where the two lattices match, so it usually meets the face at many different sites. The work of adhesion is the work to part them, or twice the metal's surface energy if that is less. The contact angle follows from it by the Young–Dupré equation.", "method": "r²SCAN+rVV10 with PAW at 450 eV, in the DFT code. The learned potential PET-MAD searched for the face's reconstruction and the film's placing, and DFT relaxed the lowest that it found, with the ceramic's lower half held and the film's outer layers rigid. There is no dipole correction. Each material's crystal and surface energy, and an insulator's band edges, were calculated once beforehand, and aren't among this design's timed runs.", "check_against_measurements": {"summary": "The work of adhesion was compared with published wetting, mostly read at second hand (Harding 1970, Ogino 1973, Li 1992, Gladkikh 2015, and others). Nearly all is of liquid drops, whose works were divided by 0.78, the median ratio of the liquids' measured tensions to the calculated surface energies. On 46 pairs, changes were 0.73 J/m² off, against 0.84 for predicting none, but changes of substrate alone were no better than predicting none, and Fe, Co and Ni on silica came out about 1 J/m² too low. So the least change is supported only for a change of metal. A single contact angle, fitted to all pairs, does better, at 0.60. Pairs that reacted in the laboratory were left out, though some are allowed here, such as Ti on MgO. The angle was not scored, and the height and the barrier are unchecked. Three pairs that were found later, on Y₂O₃ and BaTiO₃, were missed by 0.4 to 0.6 J/m², and leave those figures nearly as they are. Only 16 of the listed crystals were compared, so the rest are unchecked, as are films of Sb, Bi and compounds.", "properties": {"work of adhesion": {"bar": "missed, with an error in a change of 0.73 J/m² where at most 0.45 was allowed, and 73% of signs right where 80% were needed", "least_change_taken_as_resolved": "0.8 J/m²"}}, "failed": {"a work of adhesion's change between two substrates": "an error in a change of 0.68 J/m², against a bar of 0.45 and 0.60 for predicting no change"}}, "work_of_adhesion_J_per_m2": 1.4, "work_to_part_J_per_m2": 1.4, "work_to_part_before_sides_relax_J_per_m2": 2.13, "work_to_part_by_PET_MAD_J_per_m2": 0.97, "given_back_as_sides_relax_J_per_m2": {"film": 0.05, "ceramic": 0.67}, "contact_angle_degrees": 80, "metal_surface_energy_J_per_m2": 1.2, "ceramic_surface_energy_mean_of_both_faces_J_per_m2": 2.51, "first_layer_above_highest_ceramic_atom_angstrom": 1.67, "first_layer_to_nearest_ceramic_atom": {"Al–O": {"least_angstrom": 1.84, "mean_angstrom": 2.2, "film_atoms": 9, "film_atoms_near_the_least": 6, "near_means_within_angstrom": 0.35}, "Al–Al": {"least_angstrom": 2.84, "mean_angstrom": 2.91, "film_atoms": 9, "film_atoms_near_the_least": 9, "near_means_within_angstrom": 0.35}}, "in_the_top_angstrom_of_a_cell_of_the_bare_face": "3 O and 4 Al", "area_angstrom2": 71.2, "film_principal_strains": [0.0218, -0.0274], "angle_as_laid_between_film_shortest_in_plane_bond_and_face_shortest_repeat_degrees": 32.4, "k_mesh": [3, 3, 1], "electron_barrier_with_HSE06_edges_eV": 2.58, "ceramic_HSE06_gap_on_its_mesh_eV": 8.16, "barrier_range_over_the_middle_atoms_eV": 0.34, "barrier_definition": "The bulk's HSE06 conduction edge, lined up on the electrostatic potential at the slab's middle atoms, less the slab's r²SCAN+rVV10 Fermi level. The range is the span of those atoms' line-ups. That span is between single sites of a thin, relaxed slab, and isn't the mean's error. In 173 test designs the innermost atoms alone moved the mean by at most about 0.25 eV.", "bulk_HSE06_and_r2SCAN_edges_seconds_on_16_CPUs": 27, "structure_relaxed_by_PET_MAD": {"cell_angstrom": [[-6.465, 5.094, 0.0], [-7.506, -5.094, 0.0], [0.0, 0.0, 27.639]], "elements": ["O", "O", "O", "O", "O", "O", "Al", "Al", "Al", "Al", "Al", "Al", "Al", "Al", "O", "O", "O", "O", "O", "O", "O", "O", "O", "O", "O", "O", "Al", "Al", "Al", "Al", "Al", "Al", "Al", "Al", "O", "O", "O", "O", "O", "O", "O", "O", "O", "O", "O", "O", "Al", "Al", "Al", "Al", "Al", "Al", "Al", "Al", "O", "O", "O", "O", "O", "O", "O", "O", "O", "O", "O", "O", "Al", "Al", "Al", "Al", "Al", "Al", "Al", "Al", "O", "O", "O", "O", "O", "O", "Al", "Al", "Al", "Al", "Al", "Al", "Al", "Al", "Al", "Al", "Al", "Al", "Al", "Al", "Al", "Al", "Al", "Al", "Al", "Al", "Al", "Al", "Al", "Al", "Al", "Al", "Al", "Al", "Al", "Al", "Al", "Al", "Al", "Al", "Al", "Al"], "positions_angstrom": [[-1.748, -0.003, 5.5], [-8.734, -0.003, 5.5], [-4.003, 1.808, 5.752], [-10.989, 1.808, 5.752], [-5.955, 3.285, 5.753], [-6.476, -1.809, 5.753], [-2.392, 1.327, 6.387], [-9.378, 1.327, 6.387], [-8.089, -1.332, 6.388], [-7.568, 3.762, 6.388], [-11.724, -1.608, 6.476], [-4.738, -1.608, 6.476], [-5.741, 1.606, 6.475], [-6.262, -3.488, 6.475], [-8.024, -3.317, 7.044], [-7.503, 1.777, 7.044], [-9.964, -1.778, 7.046], [-2.978, -1.778, 7.046], [-5.24, -0.0, 7.277], [-12.226, -0.0, 7.277], [-4.98, 2.546, 7.971], [-5.5, -2.548, 7.971], [-7.736, -0.761, 8.097], [-7.215, 4.333, 8.097], [-2.744, 0.761, 8.097], [-9.729, 0.761, 8.097], [-5.553, 4.073, 8.82], [-6.073, -1.021, 8.82], [-4.406, 1.021, 8.821], [-11.392, 1.021, 8.821], [-8.446, -4.03, 8.76], [-7.925, 1.064, 8.76], [-9.541, -1.064, 8.76], [-2.555, -1.064, 8.76], [-6.23, 0.78, 9.521], [-6.75, -4.314, 9.521], [-11.235, -0.78, 9.521], [-4.249, -0.78, 9.521], [-8.993, -2.547, 9.713], [-8.472, 2.547, 9.713], [-1.747, 0.0, 10.284], [-8.733, 0.0, 10.278], [-3.997, 1.751, 10.491], [-10.98, 1.761, 10.484], [-5.961, 3.343, 10.49], [-6.486, -1.759, 10.485], [-2.31, 1.485, 11.193], [-9.289, 1.514, 11.147], [-8.177, -1.512, 11.148], [-7.649, 3.609, 11.192], [-11.695, -1.495, 11.188], [-4.676, -1.494, 11.188], [-5.771, 1.495, 11.187], [-6.326, -3.595, 11.182], [-8.011, -3.32, 11.918], [-7.462, 1.785, 11.872], [-10.002, -1.784, 11.873], [-2.987, -1.772, 11.919], [-5.25, -0.001, 12.141], [-12.213, 0.004, 12.136], [-4.979, 2.55, 12.713], [-5.499, -2.545, 12.671], [-7.777, -0.77, 12.879], [-7.228, 4.323, 12.907], [-2.728, 0.773, 12.907], [-9.687, 0.771, 12.873], [-5.54, 4.016, 13.732], [-6.047, -1.048, 13.582], [-4.423, 1.08, 13.728], [-11.418, 1.044, 13.561], [-8.454, -4.014, 13.602], [-7.905, 1.102, 13.46], [-9.561, -1.104, 13.462], [-2.544, -1.078, 13.604], [-6.35, 0.68, 14.322], [-6.75, -4.29, 14.298], [-11.107, -0.664, 14.328], [-4.244, -0.794, 14.299], [-8.974, -2.488, 14.442], [-8.498, 2.485, 14.439], [-12.476, -2.531, 16.15], [-14.665, -0.845, 16.155], [-16.484, -3.155, 16.138], [-18.205, -5.33, 16.155], [-16.752, 0.885, 16.153], [-18.613, -1.478, 16.052], [-20.304, -3.572, 16.031], [-14.243, -4.825, 16.162], [-22.42, -1.898, 16.117], [-10.492, -2.236, 18.076], [-12.659, -0.526, 18.075], [-14.445, -2.814, 18.084], [-16.22, -5.075, 18.156], [-14.787, 1.176, 18.063], [-16.614, -1.128, 18.076], [-18.388, -3.372, 18.176], [-18.743, 0.572, 18.086], [-20.52, -1.681, 18.181], [-12.468, -2.526, 20.144], [-14.623, -0.828, 20.144], [-16.406, -3.092, 20.144], [-18.19, -5.356, 20.144], [-16.778, 0.87, 20.144], [-18.562, -1.394, 20.144], [-20.345, -3.658, 20.144], [-14.251, -4.79, 20.144], [-22.5, -1.96, 20.144], [-10.498, -2.243, 22.138], [-12.653, -0.545, 22.138], [-14.437, -2.809, 22.138], [-16.221, -5.073, 22.138], [-14.808, 1.153, 22.138], [-16.592, -1.111, 22.138], [-18.376, -3.375, 22.138], [-18.747, 0.587, 22.138], [-20.531, -1.677, 22.138]]}, "structure_relaxed_by_DFT": {"cell_angstrom": [[-6.465, 5.094, 0.0], [-7.506, -5.094, 0.0], [0.0, 0.0, 27.639]], "elements": ["O", "O", "O", "O", "O", "O", "Al", "Al", "Al", "Al", "Al", "Al", "Al", "Al", "O", "O", "O", "O", "O", "O", "O", "O", "O", "O", "O", "O", "Al", "Al", "Al", "Al", "Al", "Al", "Al", "Al", "O", "O", "O", "O", "O", "O", "O", "O", "O", "O", "O", "O", "Al", "Al", "Al", "Al", "Al", "Al", "Al", "Al", "O", "O", "O", "O", "O", "O", "O", "O", "O", "O", "O", "O", "Al", "Al", "Al", "Al", "Al", "Al", "Al", "Al", "O", "O", "O", "O", "O", "O", "Al", "Al", "Al", "Al", "Al", "Al", "Al", "Al", "Al", "Al", "Al", "Al", "Al", "Al", "Al", "Al", "Al", "Al", "Al", "Al", "Al", "Al", "Al", "Al", "Al", "Al", "Al", "Al", "Al", "Al", "Al", "Al", "Al", "Al", "Al", "Al"], "positions_angstrom": [[-1.748, -0.003, 5.5], [-8.734, -0.003, 5.5], [-4.003, 1.808, 5.752], [-10.989, 1.808, 5.752], [-5.955, 3.285, 5.753], [-6.476, -1.809, 5.753], [-2.392, 1.327, 6.387], [-9.378, 1.327, 6.387], [-8.089, -1.332, 6.388], [-7.568, 3.762, 6.388], [-11.724, -1.608, 6.476], [-4.738, -1.608, 6.476], [-5.741, 1.606, 6.475], [-6.262, -3.488, 6.475], [-8.024, -3.317, 7.044], [-7.503, 1.777, 7.044], [-9.964, -1.778, 7.046], [-2.978, -1.778, 7.046], [-5.24, -0.0, 7.277], [-12.226, -0.0, 7.277], [-4.98, 2.546, 7.971], [-5.5, -2.548, 7.971], [-7.736, -0.761, 8.097], [-7.215, 4.333, 8.097], [-2.744, 0.761, 8.097], [-9.729, 0.761, 8.097], [-5.553, 4.073, 8.82], [-6.073, -1.021, 8.82], [-4.406, 1.021, 8.821], [-11.392, 1.021, 8.821], [-8.446, -4.03, 8.76], [-7.925, 1.064, 8.76], [-9.541, -1.064, 8.76], [-2.555, -1.064, 8.76], [-6.23, 0.78, 9.521], [-6.75, -4.314, 9.521], [-11.235, -0.78, 9.521], [-4.249, -0.78, 9.521], [-8.993, -2.547, 9.713], [-8.472, 2.547, 9.713], [-1.746, 0.001, 10.27], [-8.732, 0.0, 10.26], [-3.994, 1.756, 10.477], [-10.972, 1.767, 10.463], [-5.964, 3.339, 10.477], [-6.492, -1.766, 10.463], [-2.313, 1.487, 11.198], [-9.282, 1.512, 11.153], [-8.182, -1.51, 11.154], [-7.644, 3.609, 11.199], [-11.69, -1.496, 11.198], [-4.671, -1.501, 11.178], [-5.774, 1.498, 11.197], [-6.327, -3.591, 11.178], [-8.011, -3.324, 11.901], [-7.467, 1.784, 11.881], [-9.996, -1.781, 11.88], [-2.987, -1.766, 11.9], [-5.246, -0.008, 12.106], [-12.216, 0.011, 12.108], [-4.979, 2.549, 12.692], [-5.499, -2.545, 12.638], [-7.763, -0.771, 12.833], [-7.221, 4.327, 12.889], [-2.735, 0.772, 12.89], [-9.699, 0.775, 12.834], [-5.533, 4.008, 13.736], [-6.04, -1.028, 13.524], [-4.422, 1.094, 13.74], [-11.42, 1.036, 13.53], [-8.44, -4.018, 13.576], [-7.924, 1.09, 13.49], [-9.539, -1.085, 13.489], [-2.557, -1.069, 13.574], [-6.325, 0.682, 14.296], [-6.737, -4.275, 14.282], [-11.138, -0.679, 14.296], [-4.26, -0.811, 14.282], [-8.946, -2.503, 14.423], [-8.512, 2.512, 14.422], [-12.481, -2.538, 16.115], [-14.664, -0.857, 16.127], [-16.501, -3.195, 16.084], [-18.171, -5.312, 16.107], [-16.762, 0.873, 16.126], [-18.628, -1.489, 16.029], [-20.3, -3.585, 16.025], [-14.292, -4.851, 16.113], [-22.433, -1.879, 16.08], [-10.5, -2.246, 18.019], [-12.661, -0.533, 18.02], [-14.455, -2.823, 18.023], [-16.231, -5.082, 18.113], [-14.804, 1.16, 18.014], [-16.616, -1.136, 18.018], [-18.394, -3.379, 18.093], [-18.758, 0.558, 18.025], [-20.534, -1.692, 18.089], [-12.476, -2.534, 20.082], [-14.631, -0.836, 20.082], [-16.415, -3.1, 20.082], [-18.199, -5.364, 20.082], [-16.786, 0.862, 20.082], [-18.57, -1.402, 20.082], [-20.354, -3.666, 20.082], [-14.26, -4.798, 20.082], [-22.509, -1.968, 20.082], [-10.507, -2.251, 22.076], [-12.662, -0.553, 22.076], [-14.446, -2.817, 22.076], [-16.229, -5.081, 22.076], [-14.817, 1.145, 22.076], [-16.601, -1.119, 22.076], [-18.384, -3.383, 22.076], [-18.756, 0.579, 22.076], [-20.54, -1.685, 22.076]]}, "run_times": ["search of a film's placings with PET-MAD (116 atoms): 76 s on 16 vCPUs (AMD EPYC).", "r²SCAN+rVV10 relaxation of a slab, 5 runs (36 to 116 atoms): 28 to 545 s each on 16 vCPUs (AMD EPYC, Intel Xeon).", "r²SCAN+rVV10 levels of a slab (116 atoms): 24 s on 16 vCPUs (AMD EPYC)."]}